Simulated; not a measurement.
{"formula": "CdGaSbSe", "space_group": "R3m", "property": "point defect", "of": {"defect": "O on Sb's site"}, "method": {"name": "HSE06 supercell at one k-point, with the atoms held where r²SCAN+rVV10 left them after a search in PBEsol, and corrected for its size", "program": "VASP 6.6.1, with our DFT code for the band gap and the permittivities, and pydefect 0.10.1 for the correction"}, "notes": ["Charges from +1 to −3 were calculated, in a supercell of 48 atoms whose images lie 11.4 Å apart. There, at one mean-value k-point, away from Γ, VASP relaxed 20 defect structures with PBEsol, and then, with r²SCAN+rVV10, the best at each charge that the defect held. A relaxation stops, often at its first step in the second functional, once it is predicted to gain under 4 meV more in the first or 8 meV in the second, and that gain is counted. One that runs out of steps may have up to 50 meV left. The size correction (after Kumagai and Oba) uses a static permittivity of 12.5 to 12.9 by axis.", "Only the nearest neighbours are listed, so longer bonds may be left out.", "The remaining notes are on the crystal's structure and ground state.", "Without spin–orbit coupling, a narrow gap in r²SCAN+rVV10 of a compound of Sb, Te, Hg or Tl can be too wide as well as too narrow.", "With spin–orbit coupling a gap in r²SCAN+rVV10 is usually too narrow, so it needn't be nearer the real one than the gap without."], "values": {"host_band_gap_eV": 0.97, "stable_charges": [1, -1], "transition_levels": [{"charges": "+1/-1", "above_valence_band_eV": 0.85, "below_conduction_band_eV": 0.12}]}, "structure": {"cell": {"a": 4.305, "c": 21.238}, "sites": [["Cd", "3a", 0, 0, 0], ["Ga", "3a", 0, 0, 0.4956], ["Sb", "3a", 0, 0, 0.8692], ["Se", "3a", 0, 0, 0.3799]], "relaxed_in": "r²SCAN+rVV10", "starting_structure": "a guess, made by putting other elements into a structure that a learned potential had relaxed, and scaling its cell"}, "ground_state": {"method": "r²SCAN+rVV10", "program": "our DFT code", "energy_above_hull_meV_per_atom": 13, "magnetic_order": "none"}, "notes_on_the_results": {"notes": ["VASP then ran HSE06 on three of the defect's structures and on the perfect cell, with the atoms held. Those are the states that were stable in r²SCAN or might become so, and the hybrid hasn't tested any other charge. The valence-band top is the perfect cell's highest level, moved by r²SCAN's step from its k-point to the true top, and the gap of 1.0 eV is HSE06's by our DFT code. These values leave out spin–orbit coupling, which narrows the ground state's gap by 0.20 eV.", "As the Fermi level rises through the gap, the defect's charge goes from +1 to −1. (+1/−1) lies 0.85 eV above the valence-band top and 0.12 eV below the conduction-band bottom. It takes more than one electron at once (negative U), and there the charge 0 lies 0.11 eV higher by a hydrogen-like estimate.", "Counting from the valence-band top, the study from r²SCAN+rVV10's energies, in the same gap, has (+1/−1) at 0.64 eV.", "At a charge of +1, it has 3 Ga at 2.02 Å, where Sb had 3 Ga at 2.63 Å and 1 Cd at 2.78 Å (of which 1 Cd is now 4.21 Å away), and lies 0.6 Å off the site, and one Cd atom has moved 0.8 Å away from the defect's site. At a charge of −1, it has 3 Ga at 1.96 to 2.04 Å, where Sb had 3 Ga at 2.63 Å and 1 Cd at 2.78 Å (of which 1 Cd is now 3.54 Å away), and lies 0.8 Å off the site, and one Ga atom has moved 1.6 Å towards the defect's site."], "on_the_method": {"known_error": "Twenty donors' levels were 0.13 eV from measured ones on average, but the eight deeper than 0.1 eV were 0.3 off and the worst 1.2."}}, "run_times": {"this_property": ["Our DFT code, r²SCAN single point, 2 runs (4 atoms): 6 s (108 k-points) and 8 s (392 k-points) on 4 vCPUs (AMD EPYC).", "Our DFT code, r²SCAN single point with band energies, 4 runs (4 atoms, 196 k-points): from 7 s (bands at 21 k-points) to 24 s (bands at 150 k-points) on 4 vCPUs (AMD EPYC), summing to 47 s.", "Our DFT code, HSE06 single point with band energies (4 atoms, 196 k-points, bands at 3 k-points): 65 s on 16 vCPUs (AMD EPYC).", "Our DFT code, r²SCAN single point with band energies (4 atoms, 196 k-points, bands at 4 k-points): 8 s on 4 vCPUs (AMD EPYC).", "Our DFT code, r²SCAN DFPT Γ-point phonons, permittivity and Born charges with their ground state (4 atoms, 392 k-points, further k-points of its own for the field's response): 49 s on 16 vCPUs (AMD EPYC).", "pydefect, finite-size charge corrections, 23 runs: 1 to 3 s each on 4 vCPUs, summing to 49 s.", "Its runs, timed or not, include those on the perfect crystal, and the semilocal search for the defect's structures."]}}